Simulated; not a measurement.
{"formula": "AgAu3Zn", "space_group": "P-1", "property": "relaxed structure and formation energy", "method": {"name": "r²SCAN", "program": "dft", "known_error": "On alloys and other crystals with few anions or none in our tests, it missed measured formation enthalpies by 0.05 eV per atom and volumes by 1.5% on average. Its competing phases and elements may have used any of our builds. Put on one zero, their energies agreed within 0.13 meV per atom in nine of ten, but about one magnetic run in fifty ended in another state."}, "notes": ["A learned potential took the relaxation's first steps, and DFT finished it. No distortion of lower symmetry was looked for, except any that an order of spins or orbitals brings, so the crystal may be unstable against one.", "The values with spin–orbit coupling rest on a further run, with no atom moved. All the others leave it out.", "The hull is built from a list of measured and predicted phases of these elements, in the same method. Most of those were relaxed by a learned potential and then loosely by DFT, which in a few left the potential's cell as it was.", "In our tests the cohesive energies of 22 transition metals missed by 0.4 eV per atom on average, and a compound carries its elements' errors in proportion.", "The states at the Fermi level are averaged over about 0.1 eV.", "A label such as Au1 counts that element's sites, in the structure's order.", "The crystal's structure is within 0.1 Å of space group C2/m.", "The formation energy is relative to fcc Ag, fcc Au and hcp Zn."], "structure": {"cell": {"a": 2.94, "b": 7.592, "c": 7.859, "alpha": 103.81, "beta": 100.59, "gamma": 90.06}, "sites": [["Ag", "2i", 0.0942, 0.043, 0.1868], ["Au", "2i", 0.3016, 0.156, 0.6032], ["Au", "2i", 0.3084, 0.6488, 0.6164], ["Au", "2i", 0.499, 0.2882, 0.9995], ["Zn", "2i", 0.1111, 0.5595, 0.2221]], "relaxed_in": "r²SCAN", "before_relaxation": {"source": "a calculated one from the Alexandria database", "space_group": "P-1", "cell": {"a": 2.991, "b": 7.66, "c": 7.934, "alpha": 104.55, "beta": 100.07, "gamma": 90.24}, "sites": [["Ag", "2i", 0.0989, 0.0434, 0.1882], ["Au", "2i", 0.3016, 0.1562, 0.603], ["Au", "2i", 0.3068, 0.6481, 0.6151], ["Au", "2i", 0.4975, 0.2864, 0.9988], ["Zn", "2i", 0.1108, 0.5577, 0.2215]]}}, "values": {"formation_energy_eV_per_atom": -0.14, "energy_above_hull_meV_per_atom": 0, "cohesive_energy_eV_per_atom": 3.06, "band_gap_eV": 0.0, "states_at_fermi_level_per_eV_per_atom": 0.26, "unenhanced_sommerfeld_coefficient_mJ_per_K2_per_mol_of_atoms": 0.6, "density_g_per_cm3": 15.17, "volume_Å3_per_atom": 16.73, "magnetic_order": "none", "formation_energy_with_spin_orbit_eV_per_atom": -0.143, "band_gap_with_spin_orbit_eV": 0.0, "states_at_fermi_level_with_spin_orbit_per_eV_per_atom": 0.26, "dimensions_of_bonding": 3, "is_polar": false, "nearest_neighbours_Å": {"Au–Zn": 2.68, "Ag–Ag": 2.8}, "neighbours": {"Ag": "3 Ag (1 at 2.80 and 2 at 2.94 Å) and 9 Au at 2.87 to 3.12 Å [cuboctahedron]", "Au1": "2 Zn at 2.69 Å, 3 Ag (1 at 2.87, 1 at 2.88 and 1 at 3.12 Å) and 7 Au at 2.90 to 2.98 Å [cuboctahedron]", "Au2": "3 Zn (2 at 2.68 and 1 at 2.96 Å), 2 Ag at 2.87 Å and 7 Au at 2.89 to 2.94 Å [cuboctahedron]", "Au3": "4 Zn (2 at 2.72, 1 at 2.76 and 1 at 2.77 Å), 5 Au at 2.89 to 3.21 Å and 4 Ag at 2.96 to 3.01 Å", "Zn": "9 Au at 2.68 to 2.96 Å and 2 Zn at 2.94 Å"}, "shortest_distances_of_other_pairs_Å": {"Ag–Zn": 3.75}, "lowest_mixture_of_other_formulas": [{"formula": "Au3Zn", "space_group": "Cmce", "share_of_atoms": 0.4, "formation_energy_eV_per_atom": -0.149, "structure_is_from": "the Materials Project"}, {"formula": "AgAu2Zn", "space_group": "P4/mmm", "share_of_atoms": 0.4, "formation_energy_eV_per_atom": -0.162, "structure_is_by_analogy": true}, {"formula": "AgAu", "space_group": "P4/mmm", "share_of_atoms": 0.2, "formation_energy_eV_per_atom": -0.079, "structure_is_by_analogy": true}], "energy_above_that_mixture_meV_per_atom": 0}, "notes_on_the_results": {"notes": ["No lower state came from starting with parallel spins."]}, "run_times": {"relaxation_and_ground_state": ["The learned potential PET-MAD, first guess at the structure, which DFT may not use (10 atoms): 13 s on 4 vCPUs (AMD EPYC).", "r²SCAN single point (10 atoms, 72 k-points, spin-polarised): 24 s on 4 vCPUs (AMD EPYC).", "r²SCAN single point, 3 runs (10 atoms, 192 k-points, light settings): from 10 s to 16 s (spin-polarised) on 16 vCPUs (AMD EPYC), summing to 39 s.", "r²SCAN relaxation, 2 runs (10 atoms): 30 s (264 k-points, 7 steps) and 41 s (570 k-points, 6 steps) on 16 vCPUs (AMD EPYC).", "r²SCAN single point with band energies (10 atoms, 325 k-points, bands at 706 k-points): 30 s on 16 vCPUs (AMD EPYC).", "r²SCAN single point with density of states (10 atoms, 144 k-points, 1,152-point k-mesh for the density of states): 16 s on 16 vCPUs (AMD EPYC).", "r²SCAN+SOC single point with density of states (10 atoms, 144 k-points, 1,152-point k-mesh for the density of states): 94 s on 16 vCPUs (AMD EPYC).", "Together these used 69 vCPU-minutes."]}}